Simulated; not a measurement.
{"material": "amorphous Hf₆₃Ti₁₉Al₁₈ oxide", "nominal_atomic_percent": {"Al": 6.19, "Hf": 21.65, "O": 65.64, "Ti": 6.53}, "how_its_cells_were_made": "The learned potential PET-MAD-S 1.6 cooled 6 melts of about 99 atoms (starting temperature 3900 to 4400 K) at 85 to 97 K/ps, with its pressure corrected to DFT's, to 45% of their starting temperature, and then to 300 K in a few ps. VASP, in r²SCAN+rVV10 without spin, then relaxed each glass's atoms and volume at 0 K. Springs kept the hot anions from pairing. So fast a quench leaves more disorder than a real glass has, and the composition may really crystallise or unmix.", "cell": "Number 3 of 6. One cell's values scatter about the glass's.", "atoms_in_the_cell": {"Al": 6, "Hf": 21, "O": 65, "Ti": 7}, "structure": {"method": "A learned potential's quench, last relaxed in r²SCAN+rVV10 by our DFT code.", "cubic_cell_side_angstrom": 10.464, "positions_angstrom": {"Al": [[2.42, 5.84, 6.03], [3.8, 1.35, 6.23], [6.63, 0.39, 4.59], [1.08, 0.58, 6.1], [1.34, 9.77, 1.97], [7.54, 5.41, 7.27]], "Hf": [[7.88, 8.42, 6.07], [5.4, 3.58, 5.28], [0.5, 9.26, 9.26], [4.03, 1.29, 2.67], [7.8, 6.58, 10.22], [7.53, 5.81, 2.95], [3.2, 7.25, 1.55], [3.64, 9.94, 9.89], [6.36, 8.91, 2.04], [9.02, 0.83, 7.6], [4.66, 6.56, 8.14], [1.81, 5.96, 9.29], [9.16, 1.17, 1.24], [5.22, 6.66, 4.74], [10.21, 7.26, 1.62], [1.88, 2.1, 0.25], [0.94, 3.32, 7.52], [9.86, 6.16, 5.41], [8.85, 2.75, 4.69], [2.2, 8.62, 4.51], [7.31, 9.93, 9.68]], "O": [[9.9, 2.5, 8.64], [0.05, 3.11, 0.9], [5.55, 0.34, 9.85], [9.31, 0.2, 9.71], [3.67, 7.38, 6.27], [4.07, 0.47, 7.91], [3.55, 1.03, 0.69], [7.44, 9.3, 3.94], [9.57, 8.22, 4.96], [0.59, 10.25, 4.6], [7.49, 6.65, 4.83], [0.15, 4.93, 8.77], [1.43, 7.7, 8.48], [0.87, 4.79, 6.12], [6.61, 6.56, 8.52], [5.59, 0.12, 3.09], [8.11, 7.42, 1.79], [1.93, 8.96, 0.42], [5.48, 2.69, 2.03], [1.45, 5.14, 2.98], [10.13, 1.93, 6.2], [8.01, 4.7, 8.92], [3.73, 6.5, 9.93], [4.84, 2.65, 6.99], [3.97, 2.28, 4.52], [2.09, 3.37, 9.22], [5.26, 0.2, 5.77], [7.2, 1.41, 8.24], [6.71, 5.28, 0.98], [9.6, 7.88, 10.17], [1.28, 7.05, 5.35], [1.42, 6.39, 0.73], [1.84, 0.43, 9.37], [5.87, 8.21, 6.07], [2.97, 5.37, 7.65], [8.86, 1.12, 3.27], [9.67, 6.02, 3.32], [5.35, 3.21, 9.68], [6.83, 2.21, 4.82], [7.61, 10.37, 1.18], [2.78, 10.02, 5.93], [5.9, 7.19, 2.9], [8.52, 4.36, 5.97], [2.14, 1.94, 6.56], [3.87, 5.42, 1.99], [2.64, 2.85, 2.09], [4.43, 8.83, 1.11], [6.66, 8.25, 10.44], [0.24, 10.12, 7.4], [0.18, 3.06, 3.8], [5.81, 5.27, 6.55], [9.37, 5.4, 0.74], [9.95, 9.33, 2.23], [1.44, 8.03, 2.67], [8.43, 3.9, 3.01], [3.68, 7.64, 3.68], [3.61, 5.04, 4.91], [8.03, 2.68, 0.4], [2.66, 10.27, 3.05], [8.23, 0.14, 5.72], [5.93, 4.85, 3.87], [4.52, 8.57, 8.46], [0.69, 0.78, 1.28], [8.05, 9.31, 7.91], [8.77, 6.76, 7.01]], "Ti": [[6.34, 3.47, 0.73], [3.01, 4.37, 3.09], [9.4, 3.96, 9.83], [5.46, 1.79, 8.56], [9.35, 9.81, 3.92], [10.32, 4.2, 2.51], [4.41, 9.27, 6.74]]}}, "density": {"method": "The volume that VASP's r²SCAN+rVV10 gave after the learned potential's quench.", "known_error": "It was 4% from the measured density (root mean square) in 45 oxide glasses and dense films.", "g_per_cm3": 7.66}, "thermal_conductivity": {"method": "Calculated by the harmonic theory of Allen and Feldman, in r²SCAN+rVV10 without spin, by our plane-wave PAW DFT code. That relaxed the cell's atoms again at its volume, to 0.003 eV/Å, and found its force constants by perturbation theory, at 500 eV and Γ. They were interpolated to 4×4×4 wavevectors, with the long-ranged forces of the Born charges. A mode's diffusivity sums its couplings to the others by the heat flux, and we gave that sum's delta function a Gaussian's standard deviation of 1.2 meV, which is four spacings of the lower half of the modes. The modes have Bose–Einstein statistics, and the structure is frozen at every temperature. Anharmonicity, the long free paths of sound waves, any electrons' heat and a film's interfaces are left out.", "known_error": "It usually reads low, and it failed its check on films. For about 55 bulk oxide glasses at room temperature, it gave a median 0.8 of the measured value, and 0.65 to 1.1 for eight in ten. About a quarter of those were measured as diffusivities, which we multiplied by our own heat capacities. For 19 oxide and nitride films the median was 0.8 too, but that range was 0.5 to 1.6, and it predicted the changes between one laboratory's films no better than assuming none. In–Zn and In–Ga–Zn oxides read 0.45 to 0.75, and no oxide of Hf or Zr could be checked. Other temperatures are nearly unchecked, and the cold values can be much lower still, as Si₃N₄'s was at 100 K.", "at_300_k_w_per_m_k": 0.865, "along_x_y_and_z_at_300_k_w_per_m_k": [0.853, 0.855, 0.885], "by_temperature_w_per_m_k": {"100 K": 0.381, "150 K": 0.55, "200 K": 0.686, "250 K": 0.789, "300 K": 0.865, "400 K": 0.962, "500 K": 1.02, "600 K": 1.05}}, "dielectric_response": {"method": "Perturbation theory in r²SCAN+rVV10 by our DFT code, on a shifted 2×2×2 mesh, with the ions' part from the harmonic modes at Γ. One soft mode can dominate that part in a cell.", "known_error": "These weren't themselves checked against measurements. In 356 oxide cells both constants were a median 2% above those of a method in VASP, whose static constant erred by about 25% against measured oxides. That one was 1.6 to 1.8 times too high for five of nine films with much La or Zr, and only 0.4 to 0.6 of the four highest measured constants, those of Nb₂O₅, SrTa₂O₆, LaLuO₃ and a bismuth borate.", "electronic_dielectric_constant": 4.4, "static_dielectric_constant": 18.6, "mean_born_charges_e": {"Al": 3.16, "Hf": 5.04, "O": -2.42, "Ti": 4.6}}, "run_times": ["r²SCAN+rVV10 relaxation, perturbation theory with a field and Allen–Feldman sums in our DFT code (99 atoms): 673 s on 16 vCPUs (AMD EPYC)."]}